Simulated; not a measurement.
{"formula": "Be3(PO4)2·2H2O", "space_group": "C2/c", "property": "lattice thermal conductivity", "of": {"temperature_K": 600}, "method": {"name": "the phonons' Boltzmann equation with three-phonon, four-phonon and isotope scattering, and wave-like tunnelling between branches, on forces from r²SCAN", "program": "The DFT code, phono3py 4.13 and FourPhonon 1.3, with our own scripts for the force constants", "known_error": "In our tests near 300 K, some in PBEsol, crystals that were too anharmonic for this method or had imaginary modes came out at 0.3 to 4 times the measured value."}, "notes": ["An element's sites are numbered in the order in which the structure lists them.", "Wavevectors q are in the reciprocal axes of the conventional cell.", "The remaining notes are on the crystal's structure and ground state.", "The gap in r²SCAN is typically 20 to 30% too narrow, by our tests."], "caution": "Some of these results are doubtful; see the notes after them.", "structure": {"cell": {"a": 15.95, "b": 4.57, "c": 9.531, "beta": 94.36}, "sites": [["Be", "4e", 0, 0.1941, 0.25], ["Be", "8f", 0.2479, 0.0498, 0.1575], ["H", "8f", 0.0651, 0.3904, 0.6878], ["H", "8f", 0.0916, 0.3403, 0.0945], ["P", "8f", 0.1551, 0.0464, 0.3965], ["O", "8f", 0.0462, 0.4254, 0.1458], ["O", "8f", 0.0663, 0.0158, 0.8336], ["O", "8f", 0.1668, 0.0782, 0.0456], ["O", "8f", 0.1757, 0.3706, 0.3941], ["O", "8f", 0.219, 0.1123, 0.8026]], "relaxed_in": "r²SCAN", "starting_structure": "a measured one from the Crystallography Open Database"}, "values": {"conductivity_W_per_m_K": null}, "ground_state": {"method": "r²SCAN", "program": "dft", "energy_above_hull_meV_per_atom": 0, "magnetic_order": "none"}, "notes_on_the_results": {"notes": ["The conductivity isn't settled, since the calculation gives its phonons a mean width of 51.2% of their frequencies, counting none as over 100%, which is too wide for the method, whose limit is 8%. That width may be the method's error, since the crystal has stiff bonds, with phonons up to 3684 cm⁻¹, and where such bonds swing, as in a molecular ion, this method can overstate four-phonon scattering. Without four-phonon scattering, whose calculated rates are unsure once they are so high, the mean width would be 5.2%. The fitted force constants give no imaginary phonon.", "The solution itself came to 2.01 W/(m K), as a mean over directions. That and the figures below may be far off, and count as no values. In our tests, crystals that were too anharmonic mostly came out at 0.4 to 0.9 times their measured conductivities, but CuI at 4 times. The force constants were fitted to the forces in 70 randomly displaced supercells, with Born charges found by perturbation theory with r²SCAN.", "By direction, the solution came to 1.94 W/(m K) along a, 2.34 along b and 1.75 along c.", "The heat capacity is 3.46 MJ/(m³ K). In displacements as large as classical thermal motion's, the cubic forces are 20% of the harmonic ones. The strongest bonds set that figure, which says little of a loosely held atom. Over all the modes, most of which carry little heat, the phonons' widths are on average 51.2% of their frequencies, and would be 5.2% without four-phonon scattering. Four-phonon collisions make 66% of the scattering of those that carry the heat.", "Half of the heat is carried by phonons below 66 cm⁻¹, and nine tenths below 748, in a spectrum that reaches 3684 and whose widest gap runs from 1649 to 3369. Half is carried by free paths of over 2.0 nm, in modes that hold 0.37% of the heat capacity. Half is carried by phonons that are faster than 3.2 km/s, and half by those that live longer than 0.45 ps. These medians follow whichever modes still carry the heat, so more scattering can raise them.", "By frequency, in steps of 200 cm⁻¹ from zero, the shares of the heat are 77, 8, 3, 2, 2 and 6%, with 1% above 1200. By branch, counted from the lowest at each wavevector, the first 6 carry 22, 27, 8, 7, 3 and 1%, and the other 108 together 33%.", "These are the 8 modes with the largest shares of the heat on this mesh of 126 wavevectors, each with its number of equivalent wavevectors, its frequency, speed and lifetime, and their joint share: branch 2 at q = (1/3, 0, 0), ×2, 26 cm⁻¹, 3.9 km/s, 8.2 ps, 9.3%; branch 1 at q = (1/3, 0, 0), ×2, 20 cm⁻¹, 3.2 km/s, 6.3 ps, 4.8%; branch 1 at q = (0, 0, 1/3), ×2, 45 cm⁻¹, 3.7 km/s, 2.0 ps, 4.4%; branch 3 at q = (1/3, 0, 0), ×2, 56 cm⁻¹, 8.7 km/s, 0.69 ps, 3.8%; branch 2 at q = (1/3, 0, −1/3), ×2, 50 cm⁻¹, 4.0 km/s, 1.8 ps, 3.7%; branch 2 at q = (1/3, 0, 1/3), ×2, 58 cm⁻¹, 3.4 km/s, 1.9 ps, 2.6%; branch 2 at q = (1/3, 1/7, 0), ×4, 57 cm⁻¹, 5.1 km/s, 0.46 ps, 2.6%; branch 2 at q = (0, 1/7, 0), ×2, 38 cm⁻¹, 3.5 km/s, 1.5 ps, 2.5%. The modes nearest Γ also stand for the longer waves that the mesh misses, so their shares, and those of the lowest frequencies, depend on the mesh. The four-phonon rates are sampled at random, so the lifetime and share of a mode that is scattered mostly that way can be far off.", "It would be 64% higher without four-phonon scattering, the same with one isotope of each element, and the same by relaxation times. Tunnelling between modes gives 86% of it, or 1.7 W/(m K), which is left out of the shares of the heat above. Our own correction for the longest sound waves, which phono3py's mesh samples poorly, gives 2% of the conductivity. In grains of 100 nm, whose walls scatter every phonon, it is 1.99 W/(m K), or 99% as much. That includes 1.7 W/(m K) of tunnelling, which was calculated again with the walls' scattering added to the modes' widths. Of the heat in those grains, tunnelling aside, half is carried below 72 cm⁻¹ and nine tenths below 774, and the lowest three branches carry 55%. With tunnelling, the conductivity within such a grain is 1.91 W/(m K) along a, 2.33 along b and 1.73 along c. Tunnelling isn't calculated again for the mean values without four-phonon scattering and with one isotope of each element, but is held at 1.7 W/(m K).", "By the fitted force constants, the lowest optical mode at Γ is 64 cm⁻¹, with 73% of its kinetic energy on O (33% on O2 and 15% on O1) and 16% on P; and the lowest mode of the waves that double the cell, at the zone-boundary point q = (1, 0, 0), is 56 cm⁻¹, moving the atoms mostly along b, with 62% of its kinetic energy on O (17% on O3 and 16% on O5) and 27% on P. A mode can be low because its atoms are heavy, so these shares needn't show which atom is held most loosely.", "At 600 K its phonons are strongly damped. Heat then also shifts their frequencies, which is left out, and can change the value by a third or more. The widths and the four-phonon share may be too high, and the conductivity too low, since the crystal has stiff bonds, with phonons up to 3684 cm⁻¹, and where such bonds swing, as in a molecular ion, this method can overstate four-phonon scattering. Hydrogen's zero-point motion is large, and its effect on the force constants is left out. In our test, r²SCAN gave LiH 1.5 times its measured conductivity, and NaH 3 times a pressed pellet's.", "A separate calculation of its harmonic spectrum, by frozen waves, found no imaginary mode at its own wavevectors."]}, "run_times": {"this_property": ["Drawing of randomly displaced supercells: 7 s on 4 vCPUs (AMD EPYC).", "r²SCAN single point, 74 runs: from 5 s (114 atoms, 3 k-points) to 23 s (190 atoms, 2 k-points) on 16 vCPUs, summing to 15 min.", "r²SCAN DFPT permittivity and Born charges with their ground state (38 atoms, 30 k-points, further k-points of its own for the field's response): 17 s on 16 vCPUs (AMD EPYC).", "phono3py and FourPhonon, phonon Boltzmann transport with three-phonon scattering and randomly sampled four-phonon processes, after a fit of force constants to given forces (38 atoms, 126 three-phonon q-points): 19 min on 16 vCPUs (Intel Xeon).", "Together these used 9.2 vCPU-hours."]}}